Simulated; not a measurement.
{"formula": "GdTi6Sn4", "space_group": "R-3m", "property": "Mössbauer parameters", "of": {"nucleus": "155Gd"}, "method": {"name": "r²SCAN", "program": "dft", "known_error": "In our tests its isomer shifts missed 17 measured ones by 0.02 mm/s on average, of a range of 0.7."}, "notes": ["The parameters are for atoms at rest. Velocities are for the γ ray of 86.5 keV. The coupling is eQVzz, for the ground level's tabulated quadrupole moment Q of +1270 mb (Stone, IAEA, INDC(NDS)-0833, 2021).", "The isomer shift is against a source in SmPd₃, from the density at the nucleus by a straight line that is fitted to the measured shifts of 17 sites. Thirteen of those sites are in closely related silicides, and none is in an oxide. In our tests on three metals, Vzz was 0.4 to 1.6 times the measured one.", "Spin–orbit coupling is left out, which can move the gradients at and beside Gd and Sn. In our tests it moved some heavy elements' by next to nothing, and Bi's in Bi₂Se₃ by over half.", "The gradients are those of the magnetic state, whose order, uneven filling of the orbitals or slight distortion can give a site a gradient or an asymmetry that the structure's symmetry forbids.", "The remaining notes are on the crystal's structure and ground state.", "r²SCAN can give a metal moments that are too large, or that the real one lacks, and can choose the wrong order."], "caution": "The crystal's structure or ground state is in some doubt; see the notes after the results.", "structure": {"cell": {"a": 5.816, "c": 22.916}, "sites": [["Gd", "3a", 0, 0, 0], ["Ti", "18h", 0.1606, 0.8394, 0.4379], ["Sn", "6c", 0, 0, 0.1292], ["Sn", "6c", 0, 0, 0.3319]], "relaxed_in": "r²SCAN", "starting_structure": "a calculated one from the Open Quantum Materials Database"}, "values": {"sites": {"Gd": {"isomer_shift_mm_per_s": 0.56, "quadrupole_coupling_mm_per_s": -3.12, "Vzz_1e21_V_per_m2": -7.09, "asymmetry": 0, "Vzz_axis": "along c (towards a neighbouring Sn)"}}}, "ground_state": {"method": "r²SCAN", "program": "dft", "energy_above_hull_meV_per_atom": 0, "magnetic_order": "ferrimagnetic", "kind_of_order_is_decided_in_this_method": false}, "notes_on_the_results": {"notes": ["No hyperfine field is given, since in our tests at Eu and Gd its contact part was 3 to 8 times the whole measured field.", "The remaining notes are on the crystal's structure and ground state.", "The magnetic order is undecided, since the lowest states are too close to rank with confidence.", "A further run with spin–orbit coupling ended with markedly other moments than the ground state's, which may or may not be the coupling's doing."]}, "run_times": {"this_property": ["r²SCAN single point with electric field gradients, 2 runs (11 atoms, spin-polarised): 38 s (500 k-points) and 90 s (1,323 k-points) on 16 vCPUs (AMD EPYC)."]}}